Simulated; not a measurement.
{"formula": "Y2PtGa", "space_group": "P4/mmm", "property": "plasma frequency and Fermi velocity", "method": {"name": "r²SCAN", "program": "The DFT code and BoltzTraP2 26.3.1", "known_error": "In our tests on 28 metals, its plasma frequencies missed the measured ones by 13% in the median and were mostly too high, most of all in the magnets Fe and FeSn, at 1.7 and 2.6 times the measured."}, "notes": ["BoltzTraP2 interpolated the bands from 532 irreducible k-points. The sums over the Fermi surface are at 300 K, without spin–orbit coupling. The plasma frequency is Drude's, unscreened. All electrons are taken to have one mean free path λ, which isn't calculated. Correlations that make electrons heavier are left out."], "structure": {"cell": {"a": 4.943, "c": 3.585}, "sites": [["Y", "2e", 0, 0.5, 0.5], ["Pt", "1a", 0, 0, 0], ["Ga", "1c", 0.5, 0.5, 0]], "relaxed_in": "r²SCAN", "starting_structure": "a calculated one from the Alexandria database"}, "values": {"plasma_frequency_eV": 4.72, "rms_fermi_velocity_1e5_m_per_s": 6.29, "resistivity_times_mean_free_path_1e-16_ohm_m2": 14.7, "lowest_plasma_frequency_eV": 4.64, "highest_plasma_frequency_eV": 4.86, "resistivity_times_mean_free_path_along_best_axis_1e-16_ohm_m2": 13.6, "resistivity_times_mean_free_path_along_worst_axis_1e-16_ohm_m2": 15.4}, "ground_state": {"method": "r²SCAN", "program": "dft", "energy_above_hull_meV_per_atom": 108, "magnetic_order": "none"}, "notes_on_the_results": {"notes": ["The plasma frequency is 4.64 eV in the ab plane and 4.86 along c, with a root mean square of 4.72. On their own k-mesh, these sums have 0.47 states per eV and atom at the Fermi level.", "The resistivity times λ is 15.4 × 10⁻¹⁶ Ω m² in the ab plane and 13.6 along c, with a harmonic mean of 14.7.", "The remaining notes are on the crystal's structure and ground state.", "Another structure of this formula, one from Alexandria in space group P2_1/m, lies 80 meV per atom below the crystal."]}, "run_times": {"this_property": ["r²SCAN single point with band energies, 5 runs (4 atoms, 504 k-points): from 8 s (bands at 96 k-points) to 15 s (bands at 320 k-points) on 4 vCPUs (Intel Xeon), summing to 56 s.", "BoltzTraP2, band interpolation and Boltzmann transport, 3 runs (4 atoms, 4 bands): from 7 s (96 irreducible k-points) to 8 s (532 irreducible k-points) on 4 vCPUs (AMD EPYC), summing to 22 s.", "Together these used 5.2 vCPU-minutes."]}}